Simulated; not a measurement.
{"molecule": "Al(nPr)Cl2", "what": "The cross section and rate for the ionisation of dichloro(propyl)aluminium by electrons, with its polarisability, in the gas", "formula": "C3H7AlCl2", "ligands": {"nPr": "propyl"}, "about": "Each species is calculated as one molecule in vacuum, in its lowest form found. Molecules are chosen to fill series, and some have never been made.", "series": ["The ions of AlCl2X, in the gas", "The ions of Al(nPr)X2, in the gas"], "method": {"structure": "The lowest form found of the neutral, a singlet, from starts that the learned potential OrbMol-v2 proposed. It was relaxed in ωB97X-D3(BJ), in PySCF.", "cross_section": "The binary-encounter-Bethe (BEB) model of Kim and Rudd (Phys. Rev. A 50, 3954), a formula with no fitted constant, on the binding and kinetic energies of Hartree–Fock orbitals from PySCF 2.15.1. Those are in def2-TZVP. The level with the largest share (97%) of the orbital that ωB97X-D3(BJ)'s ion lacks is moved to ωB97M-V's vertical ionisation energy, as is any that lies above that, and the others keep Hartree–Fock's energies, which are often too deep. The rates depend strongly on those levels, so they're rougher than the peak. It's the total over all the ions that a collision gives, but leaves out excitation followed by autoionisation. Orbitals of like energies are listed together. Atoms beyond Ne have that basis uncontracted, and SBKJC core potentials, after Huo and Kim (Chem. Phys. Lett. 319, 576). Ionisation from those cores is left out.", "on_G₀W₀'s_levels": "The same sum, on ωB97X-D3(BJ)'s orbitals in that basis, with their binding energies from PySCF's G₀W₀ (density-fitted, by analytic continuation), and with no level moved. Each estimates a band of the photoelectron spectrum, without spin–orbit coupling, though beyond about 20 eV a real band often breaks up into satellites. Levels that DFT puts deeper than 40 eV only keep DFT's energies, and are marked so. A level's make-up is Löwdin's, in the free atoms' orbitals.", "dipole_and_polarisability": "ωB97M-V without its VV10 term, in PySCF, with all electrons in x2c-TZVPPall and diffuse functions. The polarisability is the electronic part alone, from the dipole in small static fields."}, "checks_against_measurements": ["On 13 measured peak cross sections of main-group molecules (etchants, CO2 and halides of Si, Ga, Ge and Sn), BEB on Hartree–Fock's levels is off by a mean of 1.54 Å² (20.6%), and it misses the limits that were set beforehand (20% in values, 50% in their differences, and 85% of those with the right sign). Its mean signed error is -9.8%, and its largest is 3.71 Å². Its differences between related molecules are 38% off, and 10 of the 11 that are clearly not zero have the right sign. On those 13, BEB on G₀W₀'s levels is off by 22.7%, and misses the limits too. On 7 more (alcohols, oxides of nitrogen and C2H2), which are too few to judge, the two are off by 12.5% and 20.6%, or 16.1% and 19.5% with a rough value for SiMe4.", "The rates, and the cross sections away from the peak, aren't checked.", "On 240 measured photoelectron bands up to 20 eV, of 50 small closed-shell molecules with no metal (matched in order), G₀W₀ is off by a mean of 0.24 eV (1.6%) and at most 1.0 eV, which passes the limit of 3% that was set beforehand. On 58 measured first bands of closed shells, many with heavy atoms, G₀W₀ is off by a mean of 0.15 eV (1.3%) and at most 0.5 eV, which passes the limit of 3% that was set beforehand. Radicals' aren't checked.", "On 16 measured polarisabilities (of hydrides, halides, three metallocenes and OsO4), ωB97M-V is off by a mean of 0.31 Å³ (3.6%), which passes the limit of 6% that was set beforehand, as do its trends. It had no case like this one, so this counts as unchecked."], "vertical_ionisation_energy_eV": {"ωB97M-V": 10.38, "PBE0-D3(BJ)": 10.11, "r²SCAN-D4": 9.9, "B2GP-PLYP-D3(BJ)": 10.35, "CCSD(T)": 10.47}, "Hartree–Fock_orbitals_[binding_eV,kinetic_eV,electrons]": [[11.2, 28.0, 2, "moved to the ionisation energy"], [12.3, 23.8, 2], [12.6, 22.7, 2], [13.0, 22.0, 2], [13.1, 25.0, 2], [13.4, 26.8, 2], [13.4, 32.4, 2], [14.0, 23.3, 2], [14.4, 27.2, 2], [15.3, 26.8, 2], [15.7, 20.5, 2], [16.8, 24.9, 2], [17.5, 22.2, 2], [22.0, 32.7, 2], [25.3, 34.6, 2], [29.0, 32.5, 2], [29.4, 15.0, 4], [305.6, 435.9, 6]], "BEB_cross_section_Å²": {"12 eV": 0.214, "15 eV": 1.7, "20 eV": 5.7, "30 eV": 11.2, "50 eV": 15.7, "70 eV": 16.5, "100 eV": 15.9, "200 eV": 12.4, "500 eV": 7.12, "1000 eV": 4.28}, "its_peak": {"eV": 71, "Å²": 16.5}, "BEB_rate_coefficient_for_Maxwellian_electrons_m³_per_s": {"kT = 2 eV": {"value": 2.4e-16, "with_the_methods'_highest_and_lowest_ionisation_energies": [2.4e-16, 2.8e-16]}, "kT = 3 eV": {"value": 2.5e-15, "with_the_methods'_highest_and_lowest_ionisation_energies": [2.5e-15, 2.7e-15]}, "kT = 5 eV": {"value": 1.9e-14, "with_the_methods'_highest_and_lowest_ionisation_energies": [1.9e-14, 2e-14]}, "kT = 10 eV": {"value": 1.1e-13, "with_the_methods'_highest_and_lowest_ionisation_energies": [1.1e-13, 1.1e-13]}}, "on_G₀W₀'s_levels": {"G₀W₀_levels_[binding_eV,kinetic_eV,electrons,make-up]": [[10.7, 28.6, 2, "55% C 2p, 22% Cl 3p"], [11.7, 24.0, 2, "98% Cl 3p"], [12.0, 22.9, 2, "99% Cl 3p"], [12.4, 22.3, 2, "83% Cl 3p"], [12.4, 26.4, 2, "41% Cl 3p, 29% C 2p"], [12.7, 26.0, 2, "43% Cl 3p, 32% C 2p"], [12.7, 33.1, 2, "70% C 2p, 22% H 1s"], [13.3, 23.6, 2, "79% Cl 3p"], [13.6, 27.5, 2, "54% C 2p, 28% H 1s"], [14.4, 27.5, 2, "62% C 2p, 28% H 1s"], [14.9, 20.7, 2, "60% Cl 3p"], [15.8, 25.3, 2, "67% C 2p, 26% H 1s"], [16.3, 22.2, 2, "63% C 2p, 24% H 1s"], [19.8, 33.4, 2, "34% H 1s, 33% C 2s"], [22.4, 35.5, 2, "49% C 2s, 30% H 1s"], [25.0, 14.9, 4, "82% Cl 3s"], [25.2, 33.7, 2, "57% C 2s, 22% H 1s"], [279.7, 435.5, 6, "99% C 1s", "DFT's"]], "BEB_cross_section_Å²": {"12 eV": 0.188, "15 eV": 2.28, "20 eV": 6.77, "30 eV": 12.9, "50 eV": 17.5, "70 eV": 18.3, "100 eV": 17.5, "200 eV": 13.4, "500 eV": 7.69, "1000 eV": 4.6}, "its_peak": {"eV": 68, "Å²": 18.3}, "BEB_rate_coefficient_for_Maxwellian_electrons_m³_per_s": {"kT = 2 eV": 3e-16, "kT = 3 eV": 3.1e-15, "kT = 5 eV": 2.3e-14, "kT = 10 eV": 1.3e-13}, "agreement": "Its first level, at 10.66 eV, is 3% above ωB97M-V's vertical ionisation energy. Its peak is 10% above that on Hartree–Fock's levels, and its rate at kT = 3 eV is 23% above theirs."}, "in_ωB97M-V": {"dipole_moment_D": 2.5, "mean_polarisability_Å³": 13.2}, "atoms_in_ωB97X-D3(BJ)_Å": "Al 0.000 0.000 0.000; C 1.869 2.059 1.360; C 1.822 0.694 2.047; C 0.450 0.016 1.880; H 2.841 2.559 1.488; H 1.713 1.969 0.265; H 1.086 2.731 1.750; H 2.608 0.048 1.621; H 2.068 0.812 3.116; H 0.462 -1.008 2.292; H -0.327 0.571 2.434; Cl 1.332 -0.820 -1.389; Cl -1.772 0.792 -0.772", "run_times": ["ωB97X-D3(BJ) relaxations of a neutral species, with its vibrations, and its single points in four functionals and with spin–orbit coupling, and its ions at that structure, its Hartree–Fock orbitals and its dipole in small fields, in PySCF (13 atoms): 382 s on 8 vCPUs (AMD EPYC).", "ωB97X-D3(BJ) single points of a neutral and its cation, with the neutral's Hartree–Fock orbitals and G0W0 levels, in PySCF (13 atoms): 72 s on 4 vCPUs (Intel Xeon)."]}